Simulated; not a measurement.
{"formula": "Ag2HgSiSeS3", "space_group": "Cm", "property": "relaxed structure and formation energy", "method": {"name": "r²SCAN", "program": "dft", "known_error": "On compounds other than oxides and halides in our tests, it missed measured formation enthalpies by 0.06 eV per atom and volumes by 1.6% on average. Its competing phases and elements may have used one too. Put on one zero, their energies agreed within 0.13 meV per atom in nine of ten, but about one magnetic run in fifty ended in another state."}, "notes": ["A learned potential took the relaxation's first steps, and DFT finished it. No distortion of lower symmetry was looked for, except any that an order of spins or orbitals brings, so the crystal may be unstable against one.", "The values with spin–orbit coupling rest on a further run, with no atom moved. All the others leave it out.", "The hull is built from a list of measured and predicted phases of these elements, in the same method. Most of those were relaxed by a learned potential and then loosely by DFT, which in a few left the potential's cell as it was.", "In our tests the cohesive energies of 22 transition metals missed by 0.4 eV per atom on average, and a compound carries its elements' errors in proportion.", "A label such as S1 counts that element's sites, in the structure's order.", "The formation energy is relative to fcc Ag, solid Hg, diamond Si, trigonal Se and orthorhombic S₈.", "Our list of phases has no other structure of this formula, so none was compared.", "r²SCAN puts Cu's and Ag's filled d levels too high, so such a compound's gap is typically 0.6 to 1.1 eV too narrow, and can close."], "caution": "Some of these results are doubtful; see the notes after them.", "structure": {"cell": {"a": 8.042, "b": 7.894, "c": 7.048, "beta": 124.17}, "sites": [["Ag", "4b", 0, 0.2235, 0], ["Hg", "2a", 0.4658, 0, 0.4936], ["Si", "2a", 0.9671, 0, 0.4786], ["Se", "2a", 0.3106, 0, 0.7364], ["S", "2a", 0.8572, 0, 0.6923], ["S", "4b", 0.3718, 0.2835, 0.2588]], "relaxed_in": "r²SCAN", "before_relaxation": {"source": "a calculated one from the Open Quantum Materials Database", "space_group": "Cm", "cell": {"a": 8.128, "b": 8.051, "c": 7.097, "beta": 124.75}, "sites": [["Ag", "4b", 0, 0.2324, 0], ["Hg", "2a", 0.4955, 0, 0.4983], ["Si", "2a", 0.9809, 0, 0.477], ["Se", "2a", 0.328, 0, 0.7306], ["S", "2a", 0.8843, 0, 0.7043], ["S", "4b", 0.3778, 0.2844, 0.2588]]}}, "values": {"formation_energy_eV_per_atom": -0.39, "energy_above_hull_meV_per_atom": 29, "cohesive_energy_eV_per_atom": 3.17, "band_gap_eV": 0.69, "gap_is_direct": false, "least_direct_gap_eV": 0.87, "density_g_per_cm3": 5.56, "volume_Å3_per_atom": 23.13, "magnetic_order": "none", "formation_energy_with_spin_orbit_eV_per_atom": -0.391, "band_gap_with_spin_orbit_eV": 0.68, "least_direct_gap_with_spin_orbit_eV": 0.87, "dimensions_of_bonding": 3, "is_polar": true, "nearest_neighbours_Å": {"Si–S": 2.13, "Si–Se": 2.3, "Ag–S": 2.52, "Hg–Se": 2.62}, "neighbours": {"Ag": "3 S (2 at 2.52 and 1 at 2.55 Å) and 1 Se at 2.71 Å [AgS₃Se tetrahedron, angles 99 to 122°]", "Hg": "1 Se at 2.62 Å and 3 S at 2.63 Å [HgSeS₃ tetrahedron, angles 100 to 121°]", "Si": "3 S (1 at 2.13 and 2 at 2.14 Å) and 1 Se at 2.30 Å [SiS₃Se tetrahedron, angles 103 to 113°]", "Se": "1 Si at 2.30 Å, 1 Hg at 2.62 Å and 2 Ag at 2.71 Å", "S1": "1 Si at 2.13 Å, 2 Ag at 2.52 Å and 1 Hg at 2.63 Å", "S2": "1 Si at 2.14 Å, 2 Ag at 2.52 and 2.55 Å and 1 Hg at 2.63 Å"}, "shortest_distances_of_other_pairs_Å": {"Ag–Ag": 3.53, "Ag–Hg": 3.82, "Ag–Si": 3.95, "Hg–Si": 3.95}, "lowest_mixture_of_other_formulas": [{"formula": "Ag10Si3S11", "space_group": "P-1", "share_of_atoms": 0.6, "formation_energy_eV_per_atom": -0.4, "structure_is_from": "the Materials Project"}, {"formula": "HgSe", "space_group": "P3_221", "share_of_atoms": 0.25, "formation_energy_eV_per_atom": -0.261, "structure_is_from": "the Materials Project"}, {"formula": "SiS2", "space_group": "Ibam", "share_of_atoms": 0.15, "formation_energy_eV_per_atom": -0.759, "structure_is_from": "the Materials Project"}], "energy_above_that_mixture_meV_per_atom": 29}, "notes_on_the_results": {"notes": ["With a gap as narrow as this crystal's, r²SCAN can put the wrong valley lowest, as it does in Ge.", "Through its 1 Se and 3 S, Ag shares corners with 4 Ag (Ag–S/Se–Ag 89 to 107°), 4 Hg and 4 Si. Through its 1 Se and 3 S, Hg shares corners with 8 Ag and 4 Si. Through its 1 Se and 3 S, Si shares corners with 8 Ag and 4 Hg.", "The HgSe in the mixture lies 5 meV per atom below its usual form, which is in space group F-43m (COD 9000047).", "No moments survive from a start with parallel spins.", "The band gap is indirect, from a point near k = (0.93, 0, −0.3) to Γ. The least direct gap lies at Γ. Here k is in the reciprocal axes of the conventional cell."]}, "run_times": {"relaxation_and_ground_state": ["The learned potential PET-MAD, first guess at the structure, which DFT may not use (8 atoms): 10 s on 4 vCPUs (AMD EPYC).", "r²SCAN single point, 3 runs (8 atoms): from 11 s (75 k-points) to 18 s (200 k-points) on 4 vCPUs (Intel Xeon), summing to 47 s.", "r²SCAN single point (8 atoms, 256 k-points): 6 s on 16 vCPUs (AMD EPYC).", "r²SCAN relaxation (8 atoms, 100 k-points, 6 steps): 16 s on 4 vCPUs (AMD EPYC 9R45).", "r²SCAN single point with band energies, 3 runs (8 atoms, 128 k-points): from 10 s (bands at 15 k-points) to 43 s (bands at 173 k-points) on 4 vCPUs, summing to 74 s.", "r²SCAN+SOC single point with band energies (8 atoms, 75 k-points, bands at 10 k-points): 38 s on 4 vCPUs (Intel Xeon 6975P-C).", "Together these used 14 vCPU-minutes."]}}